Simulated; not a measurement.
{"formula": "Ag3Co2Cl8", "space_group": "C2/m", "property": "electric field gradients and quadrupole couplings", "method": {"name": "r²SCAN+U (U = 2.3 eV on Co)", "program": "dft", "known_error": "In our tests on 74 crystals, none a known magnet or with a U, 83 quadrupole couplings lay typically 10% from the measured ones, but small ones can be far off, and in four salts with nearly degenerate d orbitals Fe's Mössbauer splittings were mostly 1.6 to 3 times too large."}, "notes": ["The gradients are for atoms at rest. Vzz is the tensor's principal value of largest size. A coupling is the size of eQVzz/h, for the isotope's tabulated quadrupole moment Q (Stone, IAEA, INDC(NDS)-0833, 2021). A site's number counts its element's sites in the structure's order.", "The gradients are those of the magnetic state, whose order, uneven filling of the orbitals or slight distortion can give a site a gradient or an asymmetry that the structure's symmetry forbids. Where it makes a site's atoms differ, the largest is given. An NQR line leaves out the hyperfine field of that order, which would split it.", "The remaining notes are on the crystal's structure and ground state.", "r²SCAN+U can choose the wrong magnetic order, or give one to a crystal that really has none."], "caution": "Some of these results are doubtful; see the notes after them.", "values": {"sites": {"Ag1": {"Vzz_1e21_V_per_m2": 1.99, "asymmetry": 0.7}, "Ag2": {"Vzz_1e21_V_per_m2": -2.35, "asymmetry": 0.18}, "Co": {"Vzz_1e21_V_per_m2": 0.37, "asymmetry": 0.5, "isotope": "59Co", "quadrupole_coupling_size_MHz": 3.79, "highest_NQR_line_MHz": 0.791}, "Cl1": {"Vzz_1e21_V_per_m2": 7.47, "asymmetry": 0.24, "Vzz_axis": "towards a neighbouring Co", "isotope": "35Cl", "quadrupole_coupling_size_MHz": 14.7, "highest_NQR_line_MHz": 7.45}, "Cl2": {"Vzz_1e21_V_per_m2": 11.8, "asymmetry": 0.28, "Vzz_axis": "at 17° to its shortest bond (to Co)", "isotope": "35Cl", "quadrupole_coupling_size_MHz": 23.3, "highest_NQR_line_MHz": 11.8}, "Cl3": {"Vzz_1e21_V_per_m2": -11.2, "asymmetry": 0.81, "Vzz_axis": "at 81° to its shortest bond (to Co)", "isotope": "35Cl", "quadrupole_coupling_size_MHz": 22.1, "highest_NQR_line_MHz": 12.2}}}, "structure": {"cell": {"a": 12.575, "b": 7.822, "c": 6.548, "beta": 107.82}, "sites": [["Ag", "2a", 0, 0, 0], ["Ag", "4h", 0, 0.2798, 0.5], ["Co", "4i", 0.3153, 0, 0.8637], ["Cl", "4i", 0.1232, 0, 0.737], ["Cl", "4i", 0.3584, 0, 0.2262], ["Cl", "8j", 0.1223, 0.2587, 0.2571]], "relaxed_in": "r²SCAN+U (U = 2.3 eV on Co)", "starting_structure": "a calculated one from the Alexandria database"}, "ground_state": {"method": "r²SCAN+U", "program": "dft", "energy_above_hull_meV_per_atom": 52, "magnetic_order": "ferromagnetic"}, "notes_on_the_results": {"notes": ["By Löwdin's projections, Cl1's p orbital along the axis of Vzz holds 1.79 electrons, and the two across it 1.90 each on average; Cl2's p orbital along the axis of Vzz holds 1.76 electrons, and the two across it 1.92 each on average; Cl3's p orbital along the axis of Vzz holds 1.96 electrons, and the two across it 1.80 each on average. These counts move charge from anions to cations, so they compare only between sites with like neighbours, and to about 0.03 electron. In our tests an imbalance of under 0.2 electron followed the gradient poorly.", "At Ag1, Ag2 and Co, a coarser mesh of k-points may change the gradient by up to a quarter, or by 0.04 × 10²¹ V/m² where it is small.", "Where the asymmetry is near 1, Vzz's sign and axis say little.", "The remaining notes are on the crystal's structure and ground state.", "The electrons with a U may settle in several states, and this is the lowest that a search found in this cell.", "The crystal comes out as a metal with its U, which suits insulators: a U favours moments, and an order of charges or orbitals that would open a gap can be missed."]}, "run_times": {"this_property": ["r²SCAN+U single point with electric field gradients, 2 runs (13 atoms, spin-polarised): 1.8 min (336 k-points) and 3.8 min (675 k-points) on 16 vCPUs (Intel Xeon).", "r²SCAN+U single point (13 atoms, 336 k-points, spin-polarised): 1.8 min on 16 vCPUs (Intel Xeon).", "Together these used 1.9 vCPU-hours."]}}